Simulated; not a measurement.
{"formula": "Mg2SiO4", "space_group": "Pnma", "property": "thermal expansion", "method": {"name": "the quasi-harmonic approximation to first order (Grüneisen's relation), by finite displacements in r²SCAN", "program": "Our DFT code for the forces and stresses, with our own scripts for the phonons and their sums", "known_error": "In our test of r²SCAN on 31 insulators without moments, mostly simple and all bonded in three dimensions, the mean coefficient near 300 K was typically 9% from the measured one, and nine in ten were within 20%, while the seven whose axes were compared, all uniaxial, were typically 1 × 10⁻⁶/K off along an axis and 4 at worst, which a crystal that expands more may exceed."}, "notes": ["The phonons are frozen waves at one special wavevector, in a supercell of 56 atoms, with the crystal pulled and pushed by up to 0.8%.", "The modes and the stiffness are kept as at 0 K, so above 300 K a real crystal's coefficient usually rises further than these do.", "The full quasi-harmonic approximation, which lets the crystal soften as it swells, tends to overshoot in insulators. Here it takes each frequency as a straight line in the strain, which raised its value by 1 to 8% in our test on seven cubic crystals.", "In our test, a finer set of wavevectors typically moved the Grüneisen parameter of a group of modes by under 0.1, but by up to 0.4, and its mean frequency by up to 6%.", "Left out are defects, melting and other changes of phase, and any anharmonicity beyond the modes' shift with strain.", "A mean coefficient is over the directions, and at one temperature unless a range is named. The bulk moduli are Reuss's bound. Those at 0 and 300 K are the static lattice's at those temperatures' volumes, so they have only the softening that comes from swelling. The modes are grouped by frequency, and their Grüneisen parameters are weighted by heat capacity. Those, the thermal pressures and any compliances are at the volume of 0 K with zero-point motion, and the mean coefficient is the thermal pressure over three times the modulus there.", "The remaining notes are on the crystal's structure and ground state.", "The gap in r²SCAN is typically 20 to 30% too narrow, by our tests."], "caution": "The crystal's structure or ground state is in some doubt; see the notes after the results.", "values": {"mean_linear_expansion_at_300_K_1e-6_per_K": 9.3, "expansion_by_axis_at_300_K_1e-6_per_K": {"a": 10.3, "b": 10.4, "c": 7.1}, "thermal_pressure_by_axis_at_300_K_MPa_per_K": {"a": 3.2, "b": 3.6, "c": 3.7}, "compliances_at_0_K_per_TPa": {"S11": 5.86, "S22": 4.97, "S33": 3.4, "S12": -1.53, "S13": -0.86, "S23": -0.72}, "mean_linear_expansion_by_temperature_1e-6_per_K": {"100 K": 2.8, "200 K": 7.1, "300 K": 9.3, "400 K": 10.4, "500 K": 11.0, "700 K": 11.6, "1000 K": 12.0, "1300 K": 12.2}, "mean_linear_expansion_from_300_to_1000_K_1e-6_per_K": 11.3, "fully_quasi_harmonic_expansion_at_300_K_1e-6_per_K": 9.6, "mean_gruneisen_parameter_at_300_K": 1.3, "mean_frequency_by_third_of_the_modes_cm-1": {"lowest": 232, "middle": 401, "highest": 761}, "gruneisen_parameter_by_third_of_the_modes": {"lowest": 1.5, "middle": 1.4, "highest": 0.6}, "part_of_mean_expansion_by_third_of_the_modes_1e-6_per_K": {"lowest": 4.7, "middle": 3.7, "highest": 0.8}, "thermal_pressure_at_300_K_MPa_per_K": 3.5, "zero_point_swelling_percent_of_volume": 1.03, "volume_at_300_K_Å3_per_atom": 10.48, "density_at_300_K_g_per_cm3": 3.19, "static_bulk_modulus_GPa": 130, "bulk_modulus_at_0_K_GPa": 125, "bulk_modulus_at_300_K_GPa": 123, "heat_capacity_at_constant_pressure_at_300_K_J_per_K_mol_atoms": 17.0, "specific_heat_at_300_K_J_per_g_K": 0.846}, "measured": ["The measured bulk modulus is 128.8 GPa, at room temperature, from the elastic constants, on a single crystal (quoted by Lin and Chen, European Journal of Mineralogy, 2011).", "The measured heat capacity is 16.94 J/(K·mol of atoms), at 298 K (assessed by Robie and Hemingway, U.S. Geological Survey Bulletin 2131, 1995).", "The measured linear thermal expansion is 8.87 × 10⁻⁶/K, at 298 K, by x-ray powder diffraction (assessed by Hovis and Tribaudino, European Journal of Mineralogy, 2025).", "The measured Grüneisen parameter is 1.29, at room temperature, from expansivity, bulk modulus, heat capacity (assessed by Chopelas, American Mineralogist, 2000).", "Measured: Grüneisen parameter 1.25 (forsterite, 300 K).", "Measured: Grüneisen parameter 1.2 (forsterite, 300 K, approximate, principal values along a, b and c).", "Measured: bulk modulus 129 GPa.", "Measured: bulk modulus 129 GPa (olivine, adiabatic).", "Measured: bulk modulus 129 GPa (olivine, 298 K).", "Measured: density 3.22 g/cm³ (forsterite, specific gravity).", "Measured: density 3.22 g/cm³ (olivine).", "Measured: heat capacity 118.5 J/(mol K) (298 K).", "Measured: heat capacity 119 J/(mol K) (forsterite, 300 K).", "Measured: heat capacity 118 J/(mol K) (forsterite).", "Measured: linear thermal expansion coefficient 10.6 10⁻⁶/K (forsterite, ceramic, 293 to 1273 K).", "Measured: linear thermal expansion coefficient 11 10⁻⁶/K (olivine, 293 to 1773 K).", "Measured: linear thermal expansion coefficient 10 10⁻⁶/K (forsterite, technical insulator ceramic).", "Measured: linear thermal expansion coefficient 9.8 10⁻⁶/K (forsterite, ceramic).", "Measured: linear thermal expansion coefficient 11 10⁻⁶/K (298 to 1273 K).", "Measured: volume 10.37 Å³/atom (298 K, diffraction).", "Measured: volume 10.36 Å³/atom (295 K, diffraction).", "Measured: volume 10.34 Å³/atom (296 K, diffraction)."], "structure": {"cell": {"a": 10.183, "b": 5.974, "c": 4.752}, "sites": [["Mg", "4a", 0, 0, 0], ["Mg", "4c", 0.2233, 0.25, 0.4911], ["Si", "4c", 0.4062, 0.25, 0.9259], ["O", "4c", 0.0535, 0.25, 0.722], ["O", "4c", 0.4084, 0.25, 0.266], ["O", "8d", 0.163, 0.5326, 0.2765]], "relaxed_in": "r²SCAN", "starting_structure": "a measured one from the Crystallography Open Database"}, "ground_state": {"method": "r²SCAN", "program": "our DFT code", "energy_above_hull_meV_per_atom": 0, "magnetic_order": "none"}, "notes_on_the_results": {"notes": ["The wavevectors were chosen by the learned potentials PET-OMAD and PET-MAD, which give 11.4 and 9.7 × 10⁻⁶/K for the mean coefficient, on structures that the potentials relaxed and DFT didn't. To judge by them, this set may miss the mean coefficient by 0.4 × 10⁻⁶/K, and an axis by 0.9. In our tests on smaller cells such a set typically missed a denser one's mean coefficient by 1%, and one time in ten by 4%, and an axis by three times as much.", "No mode at these wavevectors has a negative Grüneisen parameter.", "In DFT the crystal passes our test of stability at the wavevectors that give these numbers, near the volume that zero-point motion gives it. It is stable throughout the zone in the learned potentials PET-OMAD, PET-MAD and PET-OMat, on structures that the potentials relaxed and DFT didn't.", "A separate calculation of its harmonic spectrum, by frozen waves, found no imaginary mode at its own wavevectors.", "The remaining notes are on the crystal's structure and ground state.", "Only estimates put some other structures of this formula higher, so one may still be lower. They rest partly on a stored DFT result in ABINIT's r²SCAN, shifted by a fit to the scale of our DFT code's r²SCAN, and partly on structures that a learned potential relaxed, and DFT didn't."]}, "run_times": {"this_property": ["The learned potential PET-OMAD, relaxation, and quasi-harmonic phonons in supercells (28-atom unit cell): 13 min on 4 vCPUs (AMD EPYC).", "The learned potential PET-MAD, relaxation, and quasi-harmonic phonons in supercells (28-atom unit cell): 17 min on 4 vCPUs (AMD EPYC).", "The learned potential PET-OMat, relaxation, and quasi-harmonic phonons in supercells (28-atom unit cell): 13 min on 4 vCPUs (AMD EPYC).", "Our DFT code, r²SCAN single point, 38 runs (28 atoms, 80 k-points): 11 to 38 s each on 4 vCPUs, summing to 16 min.", "Our DFT code, r²SCAN single point, 66 runs (56 atoms, 16 k-points): 12 to 56 s each on 16 vCPUs, summing to 24 min.", "Together these used 10 vCPU-hours."]}}